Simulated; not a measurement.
{"formula": "Ca2SiO4", "space_group": "I4/mmm", "property": "self-trapping of a carrier as a small polaron", "of": {"carrier": "electron"}, "method": {"name": "r²SCAN supercell at one k-point, searched from several distortions in PBEsol, with the carrier's self-interaction avoided by taking its energy from an orbital of the distorted, neutral cell and its forces from a run with a twentieth of it, and corrected for the cell's size", "program": "VASP 6.6.1, with our DFT code for the permittivities, and pydefect 0.10.1 for the correction", "known_error": "In 34 cases in oxides and halides, of which only three were free holes, it agreed with measurement on whether a carrier traps itself."}, "notes": ["A starting distortion around a single atom was calculated for Ca, and for no other element.", "The remaining notes are on the crystal's structure and ground state.", "The gap in r²SCAN is typically 20 to 30% too narrow, by our tests."], "values": {"trapping_energy_eV": 0.0}, "structure": {"cell": {"a": 3.567, "c": 11.637}, "sites": [["Ca", "4e", 0, 0, 0.3538], ["Si", "2a", 0, 0, 0], ["O", "4c", 0, 0.5, 0], ["O", "4e", 0, 0, 0.1553]], "relaxed_in": "r²SCAN", "starting_structure": "a calculated one from the Materials Project"}, "ground_state": {"method": "r²SCAN", "program": "our DFT code", "energy_above_hull_meV_per_atom": 153, "magnetic_order": "none"}, "notes_on_the_results": {"notes": ["The supercell has 63 atoms, and its images lie 9.5 Å apart. In that cell, at one mean-value k-point, away from Γ, VASP relaxed two starting distortions with PBEsol, and then with r²SCAN the lowest that stayed localised and the likeliest that didn't. In r²SCAN, at that k-point, the undistorted cell's lowest empty orbital is 91% on Ca and 9% on O, counting only what lies within spheres about the atoms, which would miss much of it if it is s-like. The electron's level is the energy of the lowest empty orbital of the distorted, neutral cell.", "A localised electron is only metastable, and costs 0.09 eV more than a free one at the conduction-band bottom. So the trapping energy is given as 0, though that cost is within this method's error. Its level lies 1.03 eV below that edge, and the distortion costs 1.12 eV.", "18% of its orbital is on one Ca, with 54% in all on three more Ca nearby. The first Ca's 9 bonds to O, of 2.31 to 2.52 Å, change by between −0.05 and +0.10 Å.", "These energies already include pydefect's correction for the cell's small size, mostly for the ions' polarisation beyond it. It lowers the electron's energy by 0.48 eV and deepens its level by 0.96 eV, but those parts depend on the supercell, and only the totals belong to the crystal. The correction uses a high-frequency permittivity of 3.5, and a static permittivity of 11.7 to 16.3 by axis.", "The remaining notes are on the crystal's structure and ground state.", "The crystal lies 153 meV per atom above another structure of this formula, a measured one (COD 9014595) in space group Pnma."]}, "run_times": {"this_property": ["Our DFT code, r²SCAN single point (7 atoms, 147 k-points): 5 s on 4 vCPUs (AMD EPYC).", "Our DFT code, r²SCAN DFPT Γ-point phonons, permittivity and Born charges with their ground state (7 atoms, 147 k-points, further k-points of its own for the field's response): 17 s on 4 vCPUs (AMD EPYC).", "pydefect, finite-size charge corrections, 2 runs: 2 to 4 s each on 4 vCPUs (AMD EPYC)."]}}